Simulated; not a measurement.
{"formula": "KIn2AcI6", "space_group": "R3", "property": "electric field gradients and quadrupole couplings", "method": {"name": "r²SCAN+rVV10", "program": "dft", "known_error": "In our tests on 74 crystals, 83 quadrupole couplings of various elements lay typically 10% from the measured ones, and within 25% four times in five, though small ones can be far off."}, "notes": ["The gradients are for atoms at rest. Vzz is the tensor's principal value of largest size. A coupling is the size of eQVzz/h, for the isotope's tabulated quadrupole moment Q (Stone, IAEA, INDC(NDS)-0833, 2021). A site's number counts its element's sites in the structure's order.", "Spin–orbit coupling is left out, which can move the gradients at and beside In and I. In our tests it moved some heavy elements' by next to nothing, and Bi's in Bi₂Se₃ by over half.", "We haven't compared a gradient at Ac with measurement, so the known error doesn't cover it.", "The remaining notes are on the crystal's structure and ground state.", "The gap of a halide in r²SCAN+rVV10 is typically 25 to 35% too narrow, by our tests.", "With spin–orbit coupling a gap in r²SCAN+rVV10 is usually too narrow, so it needn't be nearer the real one than the gap without."], "caution": "Some of these results are doubtful; see the notes after them.", "structure": {"cell": {"a": 8.76, "c": 21.598}, "sites": [["K", "3a", 0, 0, 0], ["In", "3a", 0, 0, 0.2075], ["In", "3a", 0, 0, 0.7214], ["Ac", "3a", 0, 0, 0.5152], ["I", "9b", 0.0093, 0.3833, 0.7729], ["I", "9b", 0.0533, 0.6797, 0.2797]], "relaxed_in": "r²SCAN+rVV10", "starting_structure": "a calculated one from the Alexandria database"}, "values": {"sites": {"K": {"Vzz_1e21_V_per_m2": 0.79, "asymmetry": 0.0, "isotope": "39K", "quadrupole_coupling_size_MHz": 1.15, "highest_NQR_line_MHz": 0.573}, "In1": {"Vzz_1e21_V_per_m2": 0.39, "asymmetry": 0.0, "isotope": "115In", "quadrupole_coupling_size_MHz": 7.29, "highest_NQR_line_MHz": 1.21}, "In2": {"Vzz_1e21_V_per_m2": 0.199, "asymmetry": 0.0, "isotope": "115In", "quadrupole_coupling_size_MHz": 3.72, "highest_NQR_line_MHz": 0.62}, "Ac": {"Vzz_1e21_V_per_m2": 1.55, "asymmetry": 0.0}, "I1": {"Vzz_1e21_V_per_m2": -8.48, "asymmetry": 0.3, "Vzz_axis": "at 86° to its shortest bond (to Ac)", "isotope": "127I", "quadrupole_coupling_size_MHz": 141, "highest_NQR_line_MHz": 41.6}, "I2": {"Vzz_1e21_V_per_m2": -9.03, "asymmetry": 0.85, "Vzz_axis": "at 83° to its shortest bond (to Ac)", "isotope": "127I", "quadrupole_coupling_size_MHz": 150, "highest_NQR_line_MHz": 40.7}}}, "ground_state": {"method": "r²SCAN+rVV10", "program": "dft", "energy_above_hull_meV_per_atom": 83, "magnetic_order": "none"}, "notes_on_the_results": {"notes": ["By Löwdin's projections, I1's p orbital along the axis of Vzz holds 1.84 electrons, and the two across it 1.75 each on average; I2's p orbital along the axis of Vzz holds 1.84 electrons, and the two across it 1.75 each on average. These counts move charge from anions to cations, so they compare only between sites with like neighbours, and to about 0.03 electron. In our tests an imbalance of under 0.2 electron followed the gradient poorly.", "Where the asymmetry is near 1, Vzz's sign and axis say little."]}, "run_times": {"this_property": ["r²SCAN+rVV10 single point with electric field gradients (10 atoms, 98 k-points): 1.7 min on 4 vCPUs (Intel Xeon).", "r²SCAN+rVV10 single point (10 atoms, 98 k-points): 2.1 min on 4 vCPUs (Intel Xeon).", "Together these used 15 vCPU-minutes."]}}